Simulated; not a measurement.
{"formula": "Ba4Ga3Sn", "space_group": "Pmm2", "property": "electric field gradients and quadrupole couplings", "method": {"name": "r²SCAN", "program": "dft", "known_error": "In our tests on 74 crystals, none a known magnet or with a U, 83 quadrupole couplings lay typically 10% from the measured ones, but small ones can be far off, and in four salts with nearly degenerate d orbitals Fe's Mössbauer splittings were mostly 1.6 to 3 times too large."}, "notes": ["The gradients are for atoms at rest. Vzz is the tensor's principal value of largest size. A coupling is the size of eQVzz/h, for the isotope's tabulated quadrupole moment Q (Stone, IAEA, INDC(NDS)-0833, 2021). A site's number counts its element's sites in the structure's order.", "Spin–orbit coupling is left out, which can move the gradients at and beside Sn. In our tests it moved some heavy elements' by next to nothing, and Bi's in Bi₂Se₃ by over half.", "The gradients are those of the magnetic state, whose order, uneven filling of the orbitals or slight distortion can give a site a gradient or an asymmetry that the structure's symmetry forbids. Where it makes a site's atoms differ, the largest is given. An NQR line leaves out the hyperfine field of that order, which would split it."], "caution": "Some of these results are doubtful; see the notes after them.", "structure": {"cell": {"a": 4.56, "b": 5.135, "c": 12.57}, "sites": [["Ba", "1a", 0, 0, 0], ["Ba", "1b", 0, 0.5, 0.4945], ["Ba", "1c", 0.5, 0, 0.7144], ["Ba", "1d", 0.5, 0.5, 0.219], ["Ga", "1a", 0, 0, 0.3043], ["Ga", "1b", 0, 0.5, 0.7865], ["Ga", "1c", 0.5, 0, 0.4082], ["Sn", "1d", 0.5, 0.5, 0.9206]], "relaxed_in": "r²SCAN", "starting_structure": "a calculated one from the Alexandria database"}, "values": {"sites": {"Ba1": {"Vzz_1e21_V_per_m2": 6.25, "asymmetry": 0.14, "isotope": "137Ba", "quadrupole_coupling_size_MHz": 35.7, "highest_NQR_line_MHz": 17.9}, "Ba2": {"Vzz_1e21_V_per_m2": 2.81, "asymmetry": 0.84, "isotope": "137Ba", "quadrupole_coupling_size_MHz": 16.0, "highest_NQR_line_MHz": 8.89}, "Ba3": {"Vzz_1e21_V_per_m2": -1.54, "asymmetry": 0.44, "isotope": "137Ba", "quadrupole_coupling_size_MHz": 8.77, "highest_NQR_line_MHz": 4.53}, "Ba4": {"Vzz_1e21_V_per_m2": -2.37, "asymmetry": 0.58, "isotope": "137Ba", "quadrupole_coupling_size_MHz": 13.5, "highest_NQR_line_MHz": 7.13}, "Ga1": {"Vzz_1e21_V_per_m2": 2.97, "asymmetry": 0.93, "Vzz_axis": "along c", "isotope": "69Ga", "quadrupole_coupling_size_MHz": 12.3, "highest_NQR_line_MHz": 6.98}, "Ga2": {"Vzz_1e21_V_per_m2": -2.97, "asymmetry": 0.63, "Vzz_axis": "along c", "isotope": "69Ga", "quadrupole_coupling_size_MHz": 12.3, "highest_NQR_line_MHz": 6.53}, "Ga3": {"Vzz_1e21_V_per_m2": -2.98, "asymmetry": 0.63, "Vzz_axis": "along a", "isotope": "69Ga", "quadrupole_coupling_size_MHz": 12.3, "highest_NQR_line_MHz": 6.55}, "Sn": {"Vzz_1e21_V_per_m2": -8.8, "asymmetry": 0.92}}}, "ground_state": {"method": "r²SCAN", "program": "dft", "energy_above_hull_meV_per_atom": 75, "magnetic_order": "ferromagnetic", "kind_of_order_is_decided_in_this_method": false}, "notes_on_the_results": {"notes": ["By Löwdin's projections, Ga1's p orbital along the axis of Vzz holds 0.76 electrons, and the two across it 0.76 each on average; Ga2's p orbital along the axis of Vzz holds 0.82 electrons, and the two across it 0.70 each on average; Ga3's p orbital along the axis of Vzz holds 0.74 electrons, and the two across it 0.77 each on average. These counts move charge from anions to cations, so they compare only between sites with like neighbours, and to about 0.03 electron. In our tests an imbalance of under 0.2 electron followed the gradient poorly.", "At Ba1, Ba2, Ba3, Ba4 and Sn, a coarser mesh of k-points may change the gradient by up to a quarter, or by 0.04 × 10²¹ V/m² where it is small.", "Where the asymmetry is near 1, Vzz's sign and axis say little.", "The remaining notes are on the crystal's structure and ground state.", "The magnetic order is undecided, since the lowest states are too close to rank with confidence. DFT often gives a metal weak moments that the real one lacks, so this one's may not be real."]}, "run_times": {"this_property": ["r²SCAN single point with electric field gradients, 2 runs (8 atoms, spin-polarised): 2.4 min (640 k-points) and 2.8 min (1,400 k-points) on 16 vCPUs (AMD EPYC).", "r²SCAN single point (8 atoms, 294 k-points, spin-polarised): 66 s on 16 vCPUs (AMD EPYC).", "Together these used 1.7 vCPU-hours."]}}